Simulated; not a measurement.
{"material": "amorphous SiO₂/largely crystalline HfO₂ with an oxide layer of 50% Ba and 50% Pa", "family": "dipole layers between amorphous silica and largely crystalline hafnia", "design": {"dopant": "Ba", "codopant": "Pa", "share": 50}, "added_cations_1e14_per_cm2": {"Ba": 3.63, "Pa": 3.63}, "method": "Learned potentials made this structure. NEP89 quenched the two films, and PET-MAD relaxed them, and then, with every mass set to 25 u, melted the middle of the stack at 5000 K, held it at 3200 K for 4.5 ps, cooled it to 1400 K in 9 ps and then to 100 K, and relaxed it. r²SCAN at 500 eV (PAW, Γ point, dipole correction) then relaxed it for up to 12 steps, towards 0.12 eV/Å. Atoms tagged 0 stayed where the potentials put them, and those tagged 2 moved as one body. The undoped stacks' and crystalline oxides' values were calculated beforehand in the DFT code, with the same PAW files. A threshold shift is the vacuum step of a blank, which is the same stack with a layer of HfO₂, less this stack's.", "check_against_measurements": "This method missed its check: for six elements, differences between mean shifts were 0.32 V off, where 0.25 was allowed and predicting no change gives 0.44. That supports a large change's direction, and not its size. The other quantities are unchecked. No measured shift was compared for Ba. No measured shift was compared for Pa.", "limits": "There is no silicon channel, gate metal or fixed charge, and the layer was put at the interface by hand. The potentials have no explicit long-range electrostatics. PET-MAD's energies favour large dipoles more than r²SCAN's do, so it probably exaggerates differences between layers. The slab's free faces can set its gap. The melt's height is fixed by an assumed volume for each oxide, which the added thickness mostly repeats.", "note": "This is one small glass. Its step scatters from glass to glass by 0.6 to 1.2 V, depending on the layer, so only the mean of many is a prediction. A state's shares are as the DFT code divides it among the atoms, and another division would give other shares.", "zero_of_the_shifts": "The blank only adds HfO₂ to HfO₂, which should shift nothing, yet its vacuum step lies 0.26 ± 0.05 V from that of the stack with no layer, for an unknown cause. So the zero of these shifts is unsure by about that much, and those from the blank were mostly more negative than the measured ones.", "threshold_shift_of_all_cells_V": {"mean": -0.665, "standard_error": 0.073, "cells": 128, "mean_from_the_stack_with_no_layer": -0.401}, "r2SCAN": {"vacuum_step_hafnia_less_silica_eV": -1.118, "slab_gap_eV": 2.628, "highest_filled_state_shares": {"O": 0.94, "Si": 0.0, "Hf": 0.04, "Pa": 0.01, "Ba": 0.01}, "lowest_empty_state_shares": {"O": 0.09, "Si": 0.0, "Hf": 0.0, "Pa": 0.9, "Ba": 0.0}, "threshold_shift_V": -0.49, "largest_force_left_eV_per_angstrom": 0.106, "dopants": {"Ba": {"effective_coordination_number": 5.8, "oxygen_bond_angstrom": 2.775, "share_of_its_oxygens_on_Si": 0.3, "share_of_its_oxygens_on_Hf": 0.74}, "Pa": {"effective_coordination_number": 5.26, "oxygen_bond_angstrom": 2.167, "share_of_its_oxygens_on_Si": 0.29, "share_of_its_oxygens_on_Hf": 0.71}}, "Si_O_Si_bridges": 42, "oxygens_on_one_Si": 12, "O_O_bonds": 0}, "structure_from_the_learned_potentials": {"cell_angstrom": [10.5, 10.5, 30.0], "elements": "O O O Si O Si O Si O O O Si Si O Si O Si O O Si O O O Si Si O O O Si Si O Si O Si O Si O Si O Si O O Si O Si O O O O Si O O O O O O O O O O Si O Si O Si O O O O O Si O Hf Hf O Hf O O O O O O Hf O Hf Hf O Hf O Hf O O O O O Hf Hf Hf O O Hf O Hf O O O O Hf Hf O O O Hf O O O Hf O O Hf O O O Hf O O O O O O Hf O Hf O O O Hf O O Hf O O Hf O O Pa O O O O O O Ba Pa O Ba Pa O O O O Pa O Ba Ba O", "tags": "1110100110100011111010010000001110010101011001001011010100111100100011102221121221221211112211121112121211212121221211222122212121112122121212211111111111111111111111", "positions_angstrom": [[1.884, 7.566, 12.11], [3.97, 9.147, 11.74], [4.57, 0.144, 9.872], [3.048, 6.274, 8.606], [5.968, 6.25, 10.319], [3.704, 4.766, 6.141], [3.866, 1.414, 7.652], [3.394, 10.452, 10.934], [0.081, 5.823, 11.359], [5.513, 8.206, 5.527], [5.927, 3.996, 11.703], [8.765, 9.824, 6.459], [5.03, 0.634, 8.468], [2.208, 0.648, 5.703], [3.213, 8.229, 12.833], [7.872, 10.151, 11.379], [5.799, 7.41, 9.17], [9.804, 9.458, 9.719], [8.749, 1.844, 9.883], [8.962, 6.721, 6.65], [7.946, 5.519, 12.194], [8.94, 5.704, 7.93], [10.147, 10.12, 5.615], [3.229, 5.658, 13.81], [7.987, 1.631, 8.446], [7.657, 6.452, 5.68], [0.04, 3.918, 9.087], [5.44, 9.821, 7.577], [5.764, 9.775, 5.97], [8.961, 4.293, 8.727], [4.124, 6.943, 13.259], [8.396, 8.956, 10.44], [0.668, 1.343, 9.321], [3.611, 1.467, 6.051], [2.461, 5.691, 5.538], [9.74, 7.11, 15.217], [8.666, 0.412, 7.649], [6.88, 5.08, 10.999], [1.766, 6.825, 7.785], [0.71, 10.228, 9.25], [6.324, 6.992, 7.724], [7.899, 4.477, 9.92], [1.692, 6.06, 11.464], [6.371, 1.542, 8.519], [6.106, 6.777, 6.118], [6.707, 9.378, 13.807], [8.414, 3.063, 7.797], [5.112, 5.533, 5.715], [1.939, 9.923, 10.314], [1.471, 6.856, 6.176], [7.022, 8.48, 9.639], [8.729, 0.388, 13.795], [4.819, 0.511, 5.375], [2.466, 5.85, 10.067], [8.879, 8.308, 7.055], [3.268, 1.292, 11.793], [3.632, 4.993, 7.762], [3.628, 3.132, 5.729], [9.349, 10.218, 16.972], [2.333, 6.194, 14.987], [7.399, 0.013, 12.865], [8.886, 7.803, 11.467], [1.202, 9.896, 6.121], [1.726, 8.403, 5.642], [9.308, 6.43, 12.163], [1.096, 9.805, 7.726], [4.09, 7.516, 8.805], [7.354, 10.024, 5.642], [6.337, 1.221, 12.733], [0.005, 2.6, 11.67], [10.293, 2.481, 10.093], [10.402, 6.494, 5.909], [4.046, 9.371, 24.191], [9.303, 9.366, 24.203], [5.193, 0.618, 24.625], [0.936, 9.416, 20.196], [6.654, 4.019, 20.799], [0.266, 2.366, 22.807], [6.585, 7.992, 21.026], [5.518, 5.87, 22.806], [5.189, 4.121, 24.62], [4.804, 1.539, 16.643], [4.042, 5.868, 24.191], [8.049, 2.367, 22.62], [1.857, 5.855, 16.95], [1.384, 0.618, 23.089], [3.643, 4.185, 19.995], [4.566, 8.708, 20.747], [8.785, 2.463, 16.592], [7.683, 2.299, 20.409], [0.269, 9.368, 22.808], [8.044, 5.87, 22.62], [2.909, 9.095, 19.604], [5.943, 3.835, 17.84], [2.461, 3.915, 16.672], [1.378, 7.617, 23.085], [8.28, 9.604, 15.397], [2.297, 2.495, 20.355], [3.103, 10.075, 16.786], [2.752, 0.623, 24.564], [6.712, 2.246, 16.846], [10.446, 7.613, 24.618], [2.433, 5.786, 20.399], [5.188, 7.619, 24.622], [1.384, 7.552, 21.012], [6.608, 0.53, 21.005], [8.007, 0.619, 24.582], [3.782, 8.344, 17.846], [4.043, 2.368, 24.193], [5.401, 9.134, 19.029], [2.792, 5.865, 22.602], [7.394, 1.358, 18.594], [1.38, 4.116, 23.086], [2.797, 9.379, 22.604], [4.286, 4.523, 14.244], [5.524, 9.371, 22.812], [9.687, 1.573, 18.2], [1.3, 4.176, 21.039], [2.749, 4.12, 24.56], [9.3, 2.364, 24.203], [0.264, 5.865, 22.803], [1.057, 2.434, 18.682], [8.003, 7.619, 24.577], [6.634, 4.119, 23.102], [10.446, 4.115, 24.621], [1.827, 7.959, 17.225], [2.796, 2.366, 22.602], [9.21, 0.566, 20.116], [2.75, 7.62, 24.554], [9.119, 3.151, 19.45], [0.93, 9.668, 16.592], [4.269, 6.818, 20.336], [9.298, 5.864, 24.202], [8.192, 7.556, 15.567], [8.002, 4.118, 24.576], [8.052, 9.376, 22.621], [5.534, 5.06, 19.385], [10.45, 0.616, 24.624], [1.225, 5.75, 18.854], [6.638, 0.62, 23.106], [10.376, 6.087, 16.254], [5.523, 2.369, 22.813], [6.633, 7.62, 23.103], [1.491, 0.671, 21.01], [5.066, 8.412, 16.204], [4.969, 2.768, 13.194], [2.365, 5.039, 12.55], [0.788, 10.368, 18.451], [6.869, 6.272, 18.727], [6.779, 0.194, 16.084], [9.536, 8.458, 19.845], [10.371, 8.646, 15.085], [8.975, 3.195, 14.053], [4.749, 10.174, 15.212], [6.5, 3.048, 14.825], [9.233, 5.73, 19.965], [7.756, 9.488, 19.994], [1.125, 1.05, 15.836], [3.549, 1.651, 19.096], [2.917, 9.236, 14.066], [3.811, 1.441, 14.369], [2.748, 1.963, 17.189], [3.855, 6.324, 17.691], [6.053, 5.939, 16.093], [1.15, 0.756, 13.166], [9.734, 6.434, 13.721]]}, "structure_after_r2SCAN": {"cell_angstrom": [10.5, 10.5, 30.0], "elements": "O O O Si O Si O Si O O O Si Si O Si O Si O O Si O O O Si Si O O O Si Si O Si O Si O Si O Si O Si O O Si O Si O O O O Si O O O O O O O O O O Si O Si O Si O O O O O Si O Hf Hf O Hf O O O O O O Hf O Hf Hf O Hf O Hf O O O O O Hf Hf Hf O O Hf O Hf O O O O Hf Hf O O O Hf O O O Hf O O Hf O O O Hf O O O O O O Hf O Hf O O O Hf O O Hf O O Hf O O Pa O O O O O O Ba Pa O Ba Pa O O O O Pa O Ba Ba O", "tags": "1110100110100011111010010000001110010101011001001011010100111100100011102221121221221211112211121112121211212121221211222122212121112122121212211111111111111111111111", "positions_angstrom": [[1.704, 7.563, 11.97], [3.822, 9.185, 11.809], [4.552, 0.078, 9.855], [3.048, 6.274, 8.606], [5.918, 6.254, 10.281], [3.704, 4.766, 6.141], [3.866, 1.414, 7.652], [3.343, 10.462, 10.898], [-0.074, 5.809, 11.208], [5.513, 8.206, 5.527], [5.75, 4.011, 11.612], [8.765, 9.824, 6.459], [5.03, 0.634, 8.468], [2.208, 0.648, 5.703], [2.974, 8.203, 12.781], [7.837, 10.163, 11.354], [5.779, 7.422, 9.154], [9.772, 9.455, 9.719], [8.742, 1.847, 9.884], [8.962, 6.721, 6.65], [7.816, 5.481, 12.143], [8.94, 5.704, 7.93], [10.147, 10.12, 5.615], [2.984, 5.596, 13.767], [7.987, 1.631, 8.446], [7.657, 6.452, 5.68], [0.04, 3.918, 9.087], [5.44, 9.821, 7.577], [5.764, 9.775, 5.97], [8.961, 4.293, 8.727], [3.858, 6.917, 13.263], [8.346, 8.961, 10.419], [0.637, 1.341, 9.277], [3.611, 1.467, 6.051], [2.461, 5.691, 5.538], [9.379, 7.013, 15.104], [8.666, 0.412, 7.649], [6.784, 5.046, 10.938], [1.766, 6.825, 7.785], [0.668, 10.228, 9.233], [6.324, 6.992, 7.724], [7.833, 4.461, 9.872], [1.531, 6.042, 11.361], [6.371, 1.542, 8.519], [6.106, 6.777, 6.118], [6.402, 9.523, 13.674], [8.414, 3.063, 7.797], [5.112, 5.533, 5.715], [1.891, 9.932, 10.3], [1.471, 6.856, 6.176], [6.974, 8.51, 9.613], [8.529, 0.376, 13.815], [4.819, 0.511, 5.375], [2.428, 5.823, 10.041], [8.879, 8.308, 7.055], [3.232, 1.366, 11.664], [3.632, 4.993, 7.762], [3.628, 3.132, 5.729], [8.936, 10.204, 16.832], [2.101, 6.036, 14.996], [7.256, 0.093, 12.78], [8.777, 7.795, 11.45], [1.202, 9.896, 6.121], [1.726, 8.403, 5.642], [9.176, 6.381, 12.072], [1.096, 9.805, 7.726], [4.09, 7.516, 8.805], [7.354, 10.024, 5.642], [6.4, 1.434, 12.527], [0.028, 2.592, 11.643], [10.291, 2.482, 10.076], [10.402, 6.494, 5.909], [3.315, 9.082, 24.194], [8.572, 9.077, 24.206], [4.462, 0.329, 24.628], [0.28, 9.127, 20.168], [5.942, 3.753, 20.774], [-0.464, 2.077, 22.81], [5.89, 7.712, 21.044], [4.788, 5.581, 22.809], [4.458, 3.832, 24.624], [4.309, 1.4, 16.569], [3.311, 5.578, 24.194], [7.318, 2.077, 22.624], [1.398, 5.697, 16.901], [0.653, 0.329, 23.092], [2.979, 3.912, 19.93], [3.87, 8.419, 20.782], [8.305, 2.422, 16.77], [6.982, 2.048, 20.424], [-0.461, 9.079, 22.811], [7.313, 5.581, 22.623], [2.26, 8.77, 19.597], [5.338, 3.66, 17.793], [1.898, 3.736, 16.606], [0.648, 7.328, 23.088], [7.908, 9.528, 15.288], [1.666, 2.217, 20.405], [2.669, 9.948, 16.778], [2.022, 0.334, 24.567], [6.227, 2.119, 16.838], [9.715, 7.323, 24.622], [1.78, 5.51, 20.399], [4.458, 7.329, 24.625], [0.681, 7.251, 21.01], [5.946, 0.253, 21.014], [7.276, 0.329, 24.585], [3.262, 8.193, 17.809], [3.313, 2.078, 24.196], [4.767, 8.914, 19.106], [2.061, 5.576, 22.605], [6.784, 1.187, 18.588], [0.649, 3.827, 23.089], [2.067, 9.09, 22.607], [4.06, 4.444, 14.12], [4.793, 9.082, 22.815], [9.141, 1.362, 18.308], [0.636, 3.899, 21.027], [2.018, 3.83, 24.563], [8.57, 2.075, 24.206], [-0.467, 5.576, 22.806], [0.523, 2.2, 18.671], [7.273, 7.33, 24.58], [5.903, 3.83, 23.106], [9.715, 3.826, 24.624], [1.338, 7.808, 17.126], [2.066, 2.077, 22.606], [8.536, 0.235, 20.099], [2.019, 7.331, 24.557], [8.555, 2.85, 19.651], [0.503, 9.576, 16.543], [3.622, 6.516, 20.386], [8.567, 5.575, 24.205], [7.811, 7.442, 15.385], [7.272, 3.828, 24.58], [7.322, 9.087, 22.624], [4.886, 4.875, 19.352], [9.719, 0.326, 24.627], [0.686, 5.553, 18.778], [5.908, 0.33, 23.109], [9.949, 5.923, 16.124], [4.792, 2.079, 22.816], [5.903, 7.33, 23.106], [0.787, 0.393, 21.006], [4.655, 8.294, 16.253], [4.845, 2.721, 13.069], [2.12, 5.034, 12.496], [0.217, 10.112, 18.447], [6.29, 6.038, 18.753], [6.384, 0.087, 16.052], [8.867, 8.168, 19.857], [9.99, 8.552, 15.052], [8.805, 3.143, 14.367], [4.373, 10.056, 15.234], [6.218, 2.96, 14.838], [8.659, 5.449, 20.029], [7.092, 9.187, 20.058], [0.808, 0.957, 15.792], [2.953, 1.365, 19.158], [2.578, 9.148, 14.034], [3.755, 1.246, 14.14], [2.293, 1.837, 17.261], [3.376, 6.157, 17.706], [5.656, 5.822, 16.117], [1.006, 0.738, 13.076], [9.606, 6.383, 13.622]]}, "run_times": ["melt and quench of 2 cells with the learned potential PET-MAD, 64 runs (166 atoms): 2,533 to 7,048 s each on 4 vCPUs (AMD EPYC, Intel Xeon).", "r²SCAN relaxation, 128 runs (166 atoms): 292 to 1,799 s each on 16 vCPUs (AMD EPYC, Intel Xeon).", "HSE06 single point, 4 runs (166 atoms): 450 to 884 s each on 16 vCPUs (AMD EPYC, Intel Xeon)."]}